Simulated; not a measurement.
{"formula": "AgBiCr2O8", "space_group": "I-4", "property": "point defect", "of": {"defect": "Cr vacancy", "site": ["Cr", "2d", 0, 0.5, 0.75]}, "method": {"name": "HSE06 supercell at one k-point, with the atoms held where r²SCAN left them after a search in PBEsol, and corrected for its size", "program": "VASP 6.6.1, with our DFT code for the band gap and the permittivities, and pydefect 0.10.1 for the correction"}, "notes": ["Each charge's spin was chosen at a k-point that splits degenerate levels, and in PBEsol unless another came close there, so a higher one may be the true one. Only the nearest neighbours are listed, so longer bonds may be left out.", "In such a compound of Bi and Cr, HSE06's gap may be too wide as well as too narrow, and the levels' depths err with it.", "The remaining notes are on the crystal's structure and ground state.", "The gap in r²SCAN is typically 20 to 30% too narrow, by our tests.", "With spin–orbit coupling a gap in r²SCAN is usually too narrow, so it needn't be nearer the real one than the gap without."], "caution": "Some of these results are doubtful; see the notes after them.", "structure": {"cell": {"a": 5.069, "c": 11.626}, "sites": [["Ag", "2a", 0, 0, 0], ["Bi", "2c", 0, 0.5, 0.25], ["Cr", "2b", 0, 0, 0.5], ["Cr", "2d", 0, 0.5, 0.75], ["O", "8g", 0.1232, 0.2398, 0.4201], ["O", "8g", 0.1295, 0.7435, 0.8259]], "relaxed_in": "r²SCAN", "starting_structure": "a measured one from the Crystallography Open Database"}, "values": {"host_band_gap_eV": 2.54, "stable_charges": null, "transition_levels": [{"charges": "+2/+1", "above_valence_band_eV": 0.49, "below_conduction_band_eV": 2.05}, {"charges": "+1/-1", "above_valence_band_eV": null, "below_conduction_band_eV": null}, {"charges": "-1/-2", "above_valence_band_eV": 1.49, "below_conduction_band_eV": 1.05}, {"charges": "-2/-6", "above_valence_band_eV": 1.54, "below_conduction_band_eV": 1.0}]}, "ground_state": {"method": "r²SCAN", "program": "our DFT code", "energy_above_hull_meV_per_atom": 0, "magnetic_order": "none"}, "notes_on_the_results": {"notes": ["By its imaginary polar vibration the perfect crystal would distort at 0 K, and these numbers are for the undistorted form.", "Charges from +2 to −6 were calculated, in a supercell of 60 atoms whose images lie 9.9 Å apart. There, at one mean-value k-point, away from Γ, VASP relaxed 65 defect structures with PBEsol, and then, with r²SCAN, the best at each charge that the defect held. A relaxation stops, often at its first step in the second functional, once it is predicted to gain under 4 meV more in the first or 8 meV in the second, and that gain is counted. One that runs out of steps may have up to 50 meV left. The size correction (after Kumagai and Oba) uses a static permittivity taken as 139 to over 200 by axis. In our DFT code's perturbation theory with r²SCAN a polar vibration is imaginary, at 24i cm⁻¹, so the crystal has no static permittivity of its own, and that vibration is taken as real and very soft. Of two sites it is on the one that is lowest at a charge of −6, by 4.14 eV in PBEsol. Its other charges were started only there, and on another site its levels may differ.", "VASP then ran HSE06 on nine of the defect's structures and on the perfect cell, with the atoms held. Those are the states that were stable in r²SCAN or might become so, and the hybrid hasn't tested any other charge. The valence-band top is the perfect cell's highest level, moved by r²SCAN's step from its k-point to the true top, and the gap of 2.5 eV is HSE06's by our DFT code. These values leave out spin–orbit coupling, which narrows the ground state's gap by 0.21 eV.", "The study in r²SCAN has these doubts. The closed shell at a charge of 0 came out unstable beside a stable open one, from whose structure it wasn't started. So a lower form or spin of it may have been missed, and its energy and levels aren't settled. That charge may be the lowest in mid-gap, so the energy there isn't settled. A separate search, for the crystal's doping limits, found this defect lower, with a formation energy at the valence-band top of 15.23 eV at a charge of −7, though perhaps on another site. So a stable charge or a level may be missing or wrong here. The hybrid ran only on its structures, so a level beside a charge of 0 isn't settled here either.", "As the Fermi level rises through the gap, the defect's charge seems to go from +2 to +1, then −1, then −2, then −6. (+2/+1) lies 0.49 eV above the valence-band top and 2.05 eV below the conduction-band bottom. (+1/−1) isn't settled, and came out 1.41 eV above the valence-band top and 1.13 eV below the conduction-band bottom. It takes more than one electron at once, but there the charge 0 lies 0.04 eV higher, so near that a negative U isn't shown. (−1/−2) lies 1.49 eV above the valence-band top and 1.05 eV below the conduction-band bottom. (−2/−6) lies 1.54 eV above the valence-band top and 1.00 eV below the conduction-band bottom. It takes more than one electron at once (negative U), and there the charge −3 lies 0.10 eV higher, −4 lies 0.54 eV higher and −5 lies 0.73 eV higher.", "Counting from the valence-band top, the study from r²SCAN's energies, in the same gap, has (+2/+1) at 0.94 eV; (+1/−6) at 1.50 eV. Not all of that study's levels are settled.", "At a charge of −6, its 4 nearest O (at first 1.65 Å away) move about 0.3 Å outwards. At a charge of −2, with two unpaired electrons and 88% of the atoms' spin on two O, its 4 nearest O (at first 1.65 Å away) move by up to 0.3 Å outwards and 0.6 Å inwards, and two O have formed a bond of 1.24 Å. At a charge of −1, with one unpaired electron and 83% of the atoms' spin on two O, one O atom nearby moves 1.0 Å towards the site, and then has 2 O at 1.33 to 1.40 Å, while 3 other O atoms move 0.5 to 0.9 Å. At a charge of +1, with one unpaired electron and 82% of the atoms' spin on three O, one O atom nearby moves 2.0 Å, into the empty site, and then has 1 O at 1.29 Å, while one other O atom moves 1.4 Å towards the site, and 4 atoms have between them formed 2 O–O bonds of 1.29 Å. At a charge of +2, one O atom nearby moves 2.0 Å, into the empty site, and then has 1 O at 1.25 Å, while one other O atom moves 1.4 Å, and 4 atoms have between them formed 2 O–O bonds of 1.25 Å.", "At a charge of +2, HSE06 leaves a force of 1.3 eV/Å, net of any in the perfect cell, on an atom, so that state might gain up to some tenths of an eV by relaxing.", "At a charge of +2 and 0 at least one starting structure didn't settle, or rearranged the whole cell, and is left out. At a charge of −4 or above, the vacancy's holes can bond the anions around it in many ways. So further starting structures brought those anions together, or moved one towards the empty site. The most promising new structures, if any, were also relaxed in r²SCAN, and count where it finds them clearly lower. A still lower one isn't ruled out. At a charge of −6 the correction for the cell's size is 1.1 eV. It takes the charge as a point, and hasn't been tested here at so high a charge, so what rests on that state is less sure than usual."], "on_the_method": {"known_error": "This sort of defect wasn't checked systematically, but donors' levels deeper than 0.1 eV were 0.3 eV from measured ones on average, and anion vacancies' 0.5 eV."}}, "run_times": {"this_property": ["Our DFT code, r²SCAN single point (12 atoms, 75 k-points): 8 s on 4 vCPUs (Intel Xeon).", "Our DFT code, HSE06 single point with band energies (12 atoms, 75 k-points, bands at 5 k-points): 2.1 min on 16 vCPUs (Intel Xeon).", "Our DFT code, r²SCAN single point with band energies (12 atoms, 128 k-points, bands at 4 k-points): 11 s on 4 vCPUs (Intel Xeon).", "Our DFT code, r²SCAN DFPT Γ-point phonons, permittivity and Born charges with their ground state (12 atoms, 128 k-points, further k-points of its own for the field's response): 30 s on 16 vCPUs (AMD EPYC).", "Our DFT code, r²SCAN DFPT Γ-point phonons with their ground state (12 atoms, 432 k-points): 62 s on 16 vCPUs (AMD EPYC).", "pydefect, finite-size charge corrections, 78 runs: 2 to 5 s each on 4 vCPUs, summing to 3.6 min.", "Its runs, timed or not, include those on the perfect crystal, and the semilocal search for the defect's structures."]}}